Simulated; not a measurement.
{"formula": "CuMg2InS4", "space_group": "I-42m", "property": "point defect", "of": {"defect": "In vacancy"}, "method": {"name": "r²SCAN supercell at one k-point, searched from several starting structures in PBEsol, corrected for its size, and set against HSE06's band edges", "program": "VASP 6.6.1, with our DFT code for the band edges and the permittivity, our DFT code for the search for higher spins, and pydefect 0.10.1 for the correction"}, "notes": ["Charges from +3 to −3 were calculated, in a supercell of 48 atoms whose images lie 10.5 Å apart. There, at one mean-value k-point, away from Γ, VASP relaxed 34 defect structures with PBEsol, and then, with r²SCAN, the best at each charge that the defect held. A relaxation stops, often at its first step in the second functional, once it is predicted to gain under 4 meV more in the first or 8 meV in the second, and that gain is counted. One that runs out of steps may have up to 50 meV left. The size correction (after Kumagai and Oba) uses a static permittivity of 7.9 to 8.0 by axis.", "At a charge of −1 or above, the vacancy's holes can bond the anions around it in many ways. So further starting structures brought those anions together, or moved one towards the empty site. The most promising new structures, if any, were also relaxed in r²SCAN, and count where it finds them clearly lower. A still lower one isn't ruled out.", "The remaining notes are on the crystal's structure and ground state.", "r²SCAN puts Cu's and Ag's filled d levels too high, so such a compound's gap is typically 0.6 to 1.1 eV too narrow, and can close."], "values": {"host_band_gap_eV": 2.4, "stable_charges": null, "transition_levels": [{"charges": "+2/+1", "above_valence_band_eV": null, "below_conduction_band_eV": null}, {"charges": "+1/-1", "above_valence_band_eV": null, "below_conduction_band_eV": null}, {"charges": "-1/-2", "above_valence_band_eV": null, "below_conduction_band_eV": null}, {"charges": "-2/-3", "above_valence_band_eV": null, "below_conduction_band_eV": null}], "formation_energy_with_fermi_level_at_valence_band_top_eV": {"+2": null, "+1": 2.98, "-1": null, "-2": null, "-3": null}, "formation_energy_with_fermi_level_in_mid_gap_eV": null, "growth_for_these_energies": {"favours_the_defect": "most", "chemical_potentials_from_elements_at_0_K_eV": {"In": -1.78}, "in_equilibrium_with": ["the phases into which the crystal would decompose, in its place", "solid MgS from the Materials Project", "solid CuInS₂ from the Materials Project", "solid Cu₂InS₃ from Alexandria", "solid MgIn₂S₄ from the Materials Project"]}, "opposite_growth": {"chemical_potentials_from_elements_at_0_K_eV": {"In": -0.25}, "in_equilibrium_with": ["the phases into which the crystal would decompose, in its place", "elemental Cu", "solid MgS from the Materials Project", "solid CuInS₂ from the Materials Project", "solid MgIn₂S₄ from the Materials Project"], "adds_to_formation_energy_eV": 1.53}, "unpaired_electrons": {"+2": 1, "+1": 0, "-1": null, "-2": null, "-3": null}}, "structure": {"cell": {"a": 5.609, "c": 11.159}, "sites": [["Cu", "2a", 0, 0, 0], ["Mg", "4d", 0, 0.5, 0.25], ["In", "2b", 0, 0, 0.5], ["S", "8i", 0.2385, 0.2385, 0.1223]], "relaxed_in": "r²SCAN", "starting_structure": "a calculated one, made by putting other elements into a structure from the Materials Project or the Crystallography Open Database and relaxing it with the learned potential PET-OMat"}, "ground_state": {"method": "r²SCAN", "program": "our DFT code", "energy_above_hull_meV_per_atom": 28, "magnetic_order": "none"}, "notes_on_the_results": {"notes": ["Aligned by the mean electrostatic potential, HSE06's valence-band top lies 0.77 eV below r²SCAN's, and its conduction-band bottom 0.09 eV above r²SCAN's, whose gap is 1.54 eV with the supercell's settings. Unless it is said below, a deep level stays put while those edges move, so its depth changes by that edge's shift.", "At a charge of −3, its 4 nearest S (at first 2.48 Å away) move by under 0.05 Å on average. At a charge of −2, with one unpaired electron and 75% of the atoms' spin on four Cu and two S, its 4 nearest S (at first 2.48 Å away) move by under 0.05 Å on average. At a charge of −1, with two unpaired electrons and 84% of the atoms' spin on four Cu and four S, its 4 nearest S (at first 2.48 Å away) move by under 0.05 Å on average. At a charge of +1, one S atom nearby moves 3.2 Å, into the empty site, and then has 3 S at 2.22 to 2.47 Å. At a charge of +2, with one unpaired electron and 84% of the atoms' spin on three S and two Cu, one S atom nearby moves 2.8 Å, into the empty site, and then has 3 S at 2.14 to 2.42 Å.", "These energies put the crystal 28 meV per atom above its competing phases of other formulas, which is within the functional's error, so it is taken as level with them, which narrows the chemical potentials' range or fixes them.", "Where a closed shell's last filled and first empty orbitals lay close in energy and were at least partly localised, our DFT code relaxed it in r²SCAN both without spin and as a triplet. For the charge of +3, where they lay 0.29 eV apart, the triplet puts a hole into the valence band, and so isn't counted as a state of the defect; its total energy is 0.11 eV higher than the closed shell's. With the true, wider gap the defect might hold such a triplet, so the spin at +3 is unsure in r²SCAN. No state with opposed spins and no net moment was sought.", "This method gives each carrier all of its band edge's move from r²SCAN to HSE06, or none of it, though a carrier may really take a part. Carriers that several atoms near the defect share are given none, which may leave the calculated state too low at a charge of +3, +2, 0, −1 and −2. So the energy at a charge of +3, +2, 0, −1 or −2 turns on that, and isn't settled. That leaves the list of stable charges, the formation energy in mid-gap and the levels (+2/+1), (+1/−1), (−1/−2) and (−2/−3) unsettled.", "With the Fermi level at the conduction-band bottom, Mg on In's site and a distant vacancy of Mg together seem to cost less, so there this vacancy may turn into such a pair.", "The size correction reaches 3.2 eV, so the energy at a charge of −2 and −3 is less sure. Each charge's spin was chosen at a k-point that splits degenerate levels, and in PBEsol unless another came close there or a triplet was run as above, so a higher one may be the true one. At a charge of +1 and +2 it has in effect become S on In's site beside a vacancy of S. No barrier to that change was calculated, so a plain vacancy may persist, with other levels. Only the nearest neighbours are listed, so longer bonds may be left out. HSE06 often makes so wide a gap too narrow, by a few tenths of an eV or, in the widest, by over 2 eV, so levels may lie further from one edge or both than is given, and one just inside the true gap may be missed. The edges' error also passes into the formation energies of charged states, and of those with a shallow or localised carrier.", "Separate calculations, on this crystal or similar ones, suggest that, at a charge of 0, −1, −2 or −3, the vacancy may have a lower structure than this search found, in which an atom of another element has left its own site for the empty one. So the values that this is estimated to change most aren't given, and others may be off by some tenths of an eV. The other values and notes are for the structures that were found, which may persist behind a barrier that wasn't calculated."], "on_the_method": {"known_error": "This sort of defect wasn't checked systematically, but donors' levels deeper than 0.1 eV were 0.4 eV from measured ones on average, and anion vacancies' 0.6 eV; formation energies were 0.5 eV off for Schottky and Frenkel pairs, nearly all in halides, and a like calculation of neutral oxygen vacancies was 0.8 eV off."}}, "run_times": {"this_property": ["Our DFT code, r²SCAN single point (8 atoms, 75 k-points): 8 s on 4 vCPUs (AMD EPYC).", "Our DFT code, HSE06 single point (8 atoms, 75 k-points): 22 s on 16 vCPUs (AMD EPYC).", "Our DFT code, r²SCAN single point with band energies (8 atoms, 5×5×5 k-mesh, bands at 4 k-points): 8 s on 4 vCPUs (AMD EPYC).", "Our DFT code, r²SCAN DFPT Γ-point phonons, permittivity and Born charges with their ground state (8 atoms, 5×5×5 k-mesh, further k-points of its own for the field's response): 29 s on 16 vCPUs (AMD EPYC).", "pydefect, finite-size charge corrections, 44 runs: 2 to 4 s each on 4 vCPUs, summing to 2.0 min.", "Our DFT code, r²SCAN relaxation of a supercell's atoms, to compare its spins, 2 runs (47 atoms, 1 k-point): 47 s (3 steps) and 2.1 min (spin-polarised, 4 steps) on 4 vCPUs (Intel Xeon).", "Its runs, timed or not, include those on the perfect crystal, and any on an element, but not those behind its hull of competing phases."]}}